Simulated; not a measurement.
{"formula": "Si", "space_group": "Fd-3m", "property": "the gap and the moments in a hybrid functional", "method": {"name": "a hybrid functional, starting from the crystal as relaxed in r²SCAN", "program": "dft", "settings": {"hybrid": "r2SCANh"}, "run_in": "r²SCANh", "as_run": ["The DFT code calculated the crystal as relaxed in r²SCAN, with no atom moved, in r²SCANh, which has 10% exact exchange at every range, with the rest of exchange and correlation from r²SCAN."], "in_general": "Bands and any moments are made self-consistent in the hybrid from the ground state's magnetic order, with atoms held and without spin–orbit coupling. The less a crystal screens, the more exact exchange it needs. In our tests against 125 nonmagnetic solids' measured gaps, HSE06 was mostly nearer where PBE0 gave under 5 eV, which averaged 0.5 too wide. PBE0 was nearer above. Beyond 6.5 eV both fell short. The DFT code gives the levels and the moments, and our own scripts find the band edges among them."}, "notes": ["The DFT code calculated the crystal as relaxed in r²SCAN, with no atom moved, in r²SCANh, which has 10% exact exchange at every range, with the rest of exchange and correlation from r²SCAN."], "values": {"band_gap_by_r²SCANh_in_eV": 1.2}, "structure": {"origin_choice": 2, "cell": {"a": 5.444}, "sites": [["Si", "8a", 0.125, 0.125, 0.125]], "relaxed_in": "r²SCAN", "starting_structure": "a measured one from the Crystallography Open Database"}, "notes_on_the_results": {"notes": ["Band gap (r²SCANh): 1.20 eV, indirect, from Γ to a point near k = (0.86, 0, 0). The least direct gap is 3.24 eV, at Γ. r²SCAN's own gap is 0.77 eV, and its least direct gap is 2.74 eV. Here k is in the reciprocal axes of the conventional cell."]}, "run_times": {"this_calculation": ["r²SCANh single point (2 atoms, 7×7×7 k-mesh): 2 s on 16 vCPUs (Intel Xeon).", "r²SCANh single point with band energies (2 atoms, 7×7×7 k-mesh, bands at 3 k-points): 14 s on 16 vCPUs (AMD EPYC).", "Together these used 4.3 vCPU-minutes."]}}